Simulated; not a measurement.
{"formula": "ScZrZnGa", "space_group": "F-43m", "property": "Bader charges", "method": {"name": "r²SCAN, with Bader's analysis of the density", "program": "our DFT code", "known_error": "In our tests on over 100 crystals, our DFT code's and VASP's mean charges of an element differed by 0.01 e in the median, and by about 0.3 e at most, in perchlorates, where our DFT code's match a calculation with all the electrons."}, "notes": ["A Bader charge is not an oxidation state: in a salt it's usually smaller, and in an alloy it also counts how the atoms share the space.", "Our own script averages the atoms' charges, and gives any maximum of the density on a bond between two like atoms of a non-metal or metalloid to those atoms.", "Electrons between the atoms, as in an electride, count as an atom's unless the density has a maximum there."], "values": {"mean_charges_e": {"Sc": 1.39, "Zr": 1.01, "Zn": -1.0, "Ga": -1.4}, "mean_basin_volumes_Å3": {"Sc": 11.8, "Zr": 17.6, "Zn": 20.4, "Ga": 23.6}}, "structure": {"cell": {"a": 6.65}, "sites": [["Sc", "4a", 0, 0, 0], ["Zr", "4b", 0.5, 0.5, 0.5], ["Zn", "4c", 0.25, 0.25, 0.25], ["Ga", "4d", 0.75, 0.75, 0.75]], "relaxed_in": "r²SCAN", "starting_structure": "a calculated one from the Alexandria database"}, "ground_state": {"method": "r²SCAN", "program": "our DFT code", "energy_above_hull_meV_per_atom": 86, "magnetic_order": "none"}, "run_times": {"this_property": ["Our DFT code, r²SCAN single point with Bader charges (4 atoms, 14×14×14 k-mesh): 11 s on 4 vCPUs (AMD EPYC)."]}}